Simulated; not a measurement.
{"material": "amorphous MgSiO₃ on monolayer WSe₂", "family": "amorphous insulators on monolayer channels", "design": {"channel": "WSe2", "host": "Mg", "guest": "Si", "share": 0.5, "nitrogen": 0}, "what": "one periodic stack of amorphous MgSiO₃ and monolayer WSe₂, with two interfaces", "formula": "Mg29W12H8O91Se24Si29", "method": "A stack is periodic, with one perfect trigonal prismatic sheet of 12 formula units between the two faces of a film of the insulator. The film was melted and quenched alone by the learned potential PET-MAD, with every mass set to 25 u, and four hydrogens on each face, which extra anions balance (two H₂O in an oxide). Restraints kept it within 21 Å, the anions apart, and each hydrogen on an anion near its face. That potential, with D3's dispersion, laid the sheet on the film and set the stack's height. Then r²SCAN+rVV10 relaxed its atoms for up to about eight steps at Γ, and r²SCAN at one other k-point lined up the sheet and the film's middle by the potentials at their atoms. The insulator's edges are medians over 6 cells of the glass alone, which PET-MAD quenched and r²SCAN relaxed. They are from PBE0 with 1/ε∞ of exact exchange, in one snapshot of PET-MAD's zero-point and 300 K vibrations. The sheet is cut from the 2H crystal, as r²SCAN+rVV10 relaxes that. Its edges are the free sheet's in HSE06, each moved as spin–orbit coupling moves r²SCAN's. The code is our DFT code, but for the crystal, the spin–orbit shifts and the glass's ε∞, which are VASP's.", "check_against_measurements": {"summary": "This method failed its check, against 20 barriers for holes by photoemission on MoS₂ and WS₂ of one or more layers. A change of insulator was 1.31 eV off (root mean square), where 0.5 was allowed and predicting no change gives 1.28. The values were 1.0 eV off, and the worst, one each of TiO₂ and ZnO, 2.5 eV. Three changes of channel on silica were 0.95 eV off, against 0.57. Six conduction edges by internal photoemission were from 0.4 eV too low to 1.4 eV too high. These figures are from before hydrogen was tethered to the anions in the melt. The channel's gap, which the barrier for electrons subtracts, is unchecked, as are the density, the permittivity and the bonds.", "properties": {}}, "caveats": ["The barriers rest on the dipoles of the film's faces, which the potential and the assumed amount of hydrogen set, and the standard errors leave that out. The potential feels no long-range field, and nothing keeps a film unpolarised. So a stack's barriers are for the film's middle, between faces whose own can differ by 2 eV. An insulator that is grown on a sheet may meet it quite differently, and its screening of the sheet's gap isn't included.", "A stack has a gap if r²SCAN gives it over 0.3 eV at its one k-point. The others are averaged in, and the mean is unsound if they are the majority.", "By our own rule, a cell is partly crystallised if its cations' strongest Bragg peak is over half a perfect crystal's. Glassy ones have 0.15 to 0.4 of it, and some lie between.", "The hybrid's gaps of these glasses can miss those of real films by about 2 eV either way. Silica's is 9.9 eV against a measured 8.9 (Afanas'ev and Stesmans, 2000).", "The quick quench leaves defects in some films, such as molecules of water, or silicon with under four anions."], "against_photoemission": "This very pair wasn't compared. In the check's SiO₂ on multilayer WSe₂, the insulator's conduction edge over the channel's valence edge is 0.41 eV below one group's measured value. This design may miss by another amount.", "this_stack": {"electron_barrier_ev": 2.327, "hole_barrier_ev": 3.77, "r2scan_gap_at_one_k_point_ev": 2.29}, "mean_of_all_stacks": {"electron_barrier_ev": 2.316, "hole_barrier_ev": 3.781, "percent_with_a_gap": 100.0}, "partly_crystallised": false, "strongest_bragg_peak_of_the_cations": 0.172, "closest_pair_across_without_hydrogen": {"atoms": "Se–O", "angstrom": 3.17}, "hydrogens_on_no_anion": 0, "oxygens_with_two_or_more_hydrogens": 0, "silicons_with_under_four_anions": 0, "quench_ps": 15.3, "structure_from_learned_potential": {"lattice_angstrom": [[11.424, 0.0, 0.0], [-5.712, 9.894, 0.0], [0.0, 0.0, 27.517]], "sites_fractional": [["W", 0.1714, 0.6817, 0.0538], ["Se", 0.8379, 0.3479, 0.9936], ["Se", 0.838, 0.3498, 0.1128], ["W", 0.3375, 0.0147, 0.054], ["Se", 0.0053, 0.6829, 0.9935], ["Se", 0.0044, 0.6813, 0.1143], ["W", 0.171, 0.1814, 0.0542], ["Se", 0.837, 0.8476, 0.9941], ["Se", 0.8381, 0.8486, 0.1148], ["W", 0.3369, 0.5141, 0.0543], ["Se", 0.0045, 0.1808, 0.9934], ["Se", 0.0041, 0.182, 0.1145], ["W", 0.504, 0.8485, 0.0541], ["Se", 0.1717, 0.5149, 0.9933], ["Se", 0.1699, 0.5147, 0.1143], ["W", 0.5026, 0.3472, 0.0546], ["Se", 0.1711, 0.0151, 0.9935], ["Se", 0.1713, 0.0151, 0.1147], ["W", 0.6703, 0.6818, 0.0547], ["Se", 0.3374, 0.3478, 0.9939], ["Se", 0.3367, 0.3478, 0.1153], ["W", 0.8379, 0.015, 0.0541], ["Se", 0.5036, 0.6813, 0.9942], ["Se", 0.5033, 0.6816, 0.1148], ["W", 0.6703, 0.1809, 0.0536], ["Se", 0.3382, 0.8485, 0.9934], ["Se", 0.3372, 0.848, 0.1145], ["W", 0.8381, 0.5161, 0.0536], ["Se", 0.504, 0.1817, 0.9935], ["Se", 0.5046, 0.1811, 0.1145], ["W", 0.0049, 0.8489, 0.0542], ["Se", 0.6694, 0.5141, 0.9948], ["Se", 0.6712, 0.5146, 0.1146], ["W", 0.0051, 0.3481, 0.0536], ["Se", 0.6711, 0.0144, 0.9934], ["Se", 0.6713, 0.0157, 0.1143], ["Si", 0.6182, 0.3059, 0.774], ["O", 0.9927, 0.0241, 0.5245], ["Si", 0.6047, 0.7288, 0.856], ["Mg", 0.8453, 0.9205, 0.8231], ["O", 0.7387, 0.1911, 0.535], ["O", 0.65, 0.6422, 0.8937], ["O", 0.6678, 0.4121, 0.8176], ["Si", 0.7674, 0.9978, 0.715], ["O", 0.9649, 0.6054, 0.551], ["O", 0.2475, 0.4255, 0.7304], ["O", 0.9328, 0.8517, 0.6006], ["Mg", 0.0533, 0.6262, 0.4865], ["O", 0.0527, 0.2899, 0.6646], ["Mg", 0.5253, 0.9544, 0.6765], ["O", 0.7327, 0.416, 0.3716], ["O", 0.9837, 0.9402, 0.7778], ["O", 0.1282, 0.8987, 0.5466], ["Si", 0.9754, 0.8748, 0.3784], ["O", 0.7336, 0.2533, 0.7769], ["Mg", 0.3875, 0.866, 0.4482], ["O", 0.3884, 0.9449, 0.7234], ["O", 0.9425, 0.1227, 0.3226], ["O", 0.0343, 0.6804, 0.6418], ["Mg", 0.5794, 0.3942, 0.4144], ["O", 0.4071, 0.3837, 0.5154], ["O", 0.2451, 0.0709, 0.4749], ["Mg", 0.0706, 0.2361, 0.6], ["Si", 0.0549, 0.652, 0.3517], ["O", 0.9855, 0.6699, 0.7427], ["Mg", 0.7611, 0.6268, 0.5816], ["O", 0.1979, 0.8063, 0.4715], ["O", 0.7132, 0.5445, 0.6521], ["O", 0.3695, 0.7382, 0.3963], ["O", 0.5809, 0.9847, 0.4479], ["O", 0.0541, 0.2385, 0.4635], ["O", 0.8538, 0.1022, 0.6006], ["O", 0.5369, 0.6998, 0.4941], ["Mg", 0.3646, 0.7325, 0.8048], ["Si", 0.0251, 0.5764, 0.5997], ["O", 0.6154, 0.377, 0.723], ["O", 0.6276, 0.0956, 0.2657], ["O", 0.2404, 0.9515, 0.7922], ["O", 0.1778, 0.604, 0.59], ["Mg", 0.8704, 0.4199, 0.4235], ["Mg", 0.8705, 0.273, 0.6565], ["Mg", 0.8258, 0.3988, 0.5416], ["O", 0.7026, 0.9192, 0.291], ["Mg", 0.8829, 0.5691, 0.6875], ["O", 0.3755, 0.8354, 0.6284], ["O", 0.9737, 0.6939, 0.8356], ["Mg", 0.2367, 0.5348, 0.3965], ["O", 0.6606, 0.0598, 0.3568], ["O", 0.8829, 0.8699, 0.3321], ["Mg", 0.078, 0.8947, 0.8288], ["O", 0.8833, 0.5832, 0.455], ["O", 0.457, 0.2216, 0.5655], ["Mg", 0.7665, 0.5958, 0.8485], ["Mg", 0.4237, 0.0041, 0.5884], ["O", 0.8363, 0.2667, 0.2147], ["O", 0.6693, 0.7382, 0.5844], ["Mg", 0.886, 0.0753, 0.4859], ["O", 0.7526, 0.1788, 0.8696], ["Si", 0.7137, 0.0778, 0.5753], ["Mg", 0.6211, 0.7376, 0.7467], ["Si", 0.3522, 0.2006, 0.611], ["Si", 0.0361, 0.0034, 0.7254], ["O", 0.4529, 0.8715, 0.3103], ["Si", 0.3269, 0.6831, 0.614], ["O", 0.4304, 0.6833, 0.7456], ["O", 0.902, 0.9911, 0.6943], ["O", 0.091, 0.0297, 0.3867], ["O", 0.7026, 0.3666, 0.2711], ["Si", 0.8628, 0.9715, 0.2971], ["O", 0.3553, 0.3709, 0.303], ["O", 0.0537, 0.547, 0.3923], ["Mg", 0.281, 0.0821, 0.4021], ["Mg", 0.1769, 0.829, 0.7318], ["Mg", 0.2048, 0.2032, 0.5144], ["Mg", 0.7887, 0.3582, 0.854], ["O", 0.397, 0.9827, 0.5175], ["O", 0.2196, 0.1997, 0.5906], ["O", 0.6039, 0.0663, 0.6142], ["O", 0.1829, 0.3421, 0.3728], ["O", 0.1841, 0.6865, 0.7886], ["Mg", 0.1157, 0.887, 0.6287], ["O", 0.6537, 0.8617, 0.6853], ["Mg", 0.6545, 0.0173, 0.8291], ["O", 0.3087, 0.0481, 0.6272], ["O", 0.9741, 0.4204, 0.4902], ["Si", 0.9743, 0.8835, 0.5435], ["O", 0.8547, 0.7501, 0.5142], ["Si", 0.3444, 0.828, 0.3547], ["O", 0.807, 0.4928, 0.8994], ["O", 0.2033, 0.7255, 0.3269], ["O", 0.8464, 0.3049, 0.3112], ["Mg", 0.0295, 0.1672, 0.3919], ["Mg", 0.357, 0.5234, 0.5192], ["Si", 0.7081, 0.0791, 0.4126], ["O", 0.8894, 0.4073, 0.7062], ["O", 0.9162, 0.4155, 0.6073], ["O", 0.6902, 0.8903, 0.8666], ["O", 0.6533, 0.9331, 0.5444], ["O", 0.5141, 0.5411, 0.7044], ["O", 0.9298, 0.9876, 0.2437], ["O", 0.9781, 0.9429, 0.8728], ["O", 0.9349, 0.57, 0.312], ["O", 0.8779, 0.8136, 0.4257], ["Si", 0.3759, 0.5582, 0.7092], ["O", 0.1337, 0.1671, 0.7282], ["O", 0.986, 0.2774, 0.757], ["O", 0.7446, 0.1162, 0.6968], ["Si", 0.5257, 0.3467, 0.5247], ["O", 0.4485, 0.6696, 0.8499], ["O", 0.3468, 0.9511, 0.3854], ["Si", 0.6087, 0.9832, 0.3062], ["Si", 0.571, 0.4446, 0.6796], ["O", 0.946, 0.4608, 0.8027], ["O", 0.4451, 0.3264, 0.6488], ["O", 0.422, 0.5269, 0.3849], ["O", 0.5565, 0.2879, 0.4752], ["O", 0.4667, 0.9381, 0.8122], ["Si", 0.8013, 0.4241, 0.3204], ["Si", 0.8156, 0.6758, 0.4584], ["Si", 0.2421, 0.944, 0.5017], ["O", 0.1463, 0.3561, 0.5429], ["O", 0.674, 0.454, 0.5463], ["O", 0.7403, 0.962, 0.7722], ["Mg", 0.5453, 0.6634, 0.4263], ["O", 0.4204, 0.6816, 0.5687], ["O", 0.6597, 0.5852, 0.4419], ["O", 0.0354, 0.7752, 0.3707], ["Si", 0.1051, 0.2904, 0.7188], ["O", 0.3384, 0.5914, 0.6562], ["O", 0.3899, 0.2799, 0.388], ["O", 0.2273, 0.5124, 0.4688], ["Mg", 0.5954, 0.1418, 0.4843], ["O", 0.0983, 0.928, 0.6955], ["Si", 0.3962, 0.0029, 0.7785], ["Si", 0.5788, 0.7671, 0.5471], ["O", 0.7515, 0.2281, 0.4324], ["O", 0.4786, 0.1681, 0.7817], ["Si", 0.3369, 0.3754, 0.3621], ["Si", 0.0253, 0.6297, 0.7941], ["Si", 0.7476, 0.2509, 0.2625], ["O", 0.8303, 0.0469, 0.4192], ["Si", 0.093, 0.3807, 0.4908], ["Mg", 0.7966, 0.8949, 0.6285], ["O", 0.6929, 0.7129, 0.8094], ["Si", 0.8918, 0.3476, 0.758], ["H", 0.4298, 0.3616, 0.2922], ["H", 0.8063, 0.1857, 0.1958], ["H", 0.8884, 0.9122, 0.2217], ["H", 0.9233, 0.1938, 0.3132], ["H", 0.9546, 0.9249, 0.9064], ["H", 0.8894, 0.5489, 0.9166], ["H", 0.5999, 0.5991, 0.9227], ["H", 0.7647, 0.1538, 0.9017]]}, "structure_after_r2scan": {"lattice_angstrom": [[11.424, 0.0, 0.0], [-5.712, 9.894, 0.0], [0.0, 0.0, 27.517]], "sites_fractional": [["W", 0.1816, 0.6892, 0.06], ["Se", 0.8486, 0.3556, 0.9994], ["Se", 0.8483, 0.3571, 0.1206], ["W", 0.3482, 0.0227, 0.06], ["Se", 0.0151, 0.6894, 0.9992], ["Se", 0.0149, 0.6894, 0.1206], ["W", 0.1817, 0.1893, 0.0599], ["Se", 0.8475, 0.8554, 0.9994], ["Se", 0.8481, 0.8556, 0.1201], ["W", 0.3476, 0.5224, 0.0604], ["Se", 0.0151, 0.1895, 0.9991], ["Se", 0.0153, 0.189, 0.1207], ["W", 0.5147, 0.8561, 0.0603], ["Se", 0.1814, 0.5222, 0.9994], ["Se", 0.181, 0.5226, 0.121], ["W", 0.5142, 0.3553, 0.0604], ["Se", 0.1819, 0.023, 0.9991], ["Se", 0.1814, 0.0226, 0.1207], ["W", 0.6804, 0.6886, 0.0602], ["Se", 0.3484, 0.3564, 0.9994], ["Se", 0.3477, 0.3556, 0.121], ["W", 0.8486, 0.0231, 0.0599], ["Se", 0.5135, 0.689, 0.9998], ["Se", 0.5144, 0.6892, 0.1211], ["W", 0.6816, 0.1896, 0.0601], ["Se", 0.3485, 0.8561, 0.9993], ["Se", 0.3478, 0.8559, 0.1208], ["W", 0.848, 0.5227, 0.0599], ["Se", 0.515, 0.1895, 0.9993], ["Se", 0.5147, 0.1889, 0.1209], ["W", 0.0154, 0.8561, 0.0598], ["Se", 0.6803, 0.5215, 0.9999], ["Se", 0.6814, 0.5223, 0.1209], ["W", 0.0149, 0.3557, 0.0602], ["Se", 0.6815, 0.0228, 0.9995], ["Se", 0.6822, 0.0231, 0.1208], ["Si", 0.615, 0.3032, 0.7747], ["O", 0.999, 0.0208, 0.5208], ["Si", 0.6039, 0.7293, 0.8583], ["Mg", 0.8432, 0.9181, 0.8239], ["O", 0.7245, 0.1912, 0.5358], ["O", 0.6508, 0.6452, 0.8965], ["O", 0.666, 0.4101, 0.8182], ["Si", 0.7631, 0.9938, 0.7151], ["O", 0.9711, 0.5985, 0.546], ["O", 0.2413, 0.4207, 0.7299], ["O", 0.9334, 0.8566, 0.6005], ["Mg", 0.056, 0.6182, 0.481], ["O", 0.0474, 0.2849, 0.6624], ["Mg", 0.5227, 0.9549, 0.6763], ["O", 0.7224, 0.4219, 0.3691], ["O", 0.9805, 0.938, 0.7778], ["O", 0.1286, 0.894, 0.546], ["Si", 0.967, 0.8803, 0.3787], ["O", 0.7293, 0.2502, 0.7762], ["Mg", 0.3888, 0.8676, 0.4451], ["O", 0.3865, 0.9442, 0.7238], ["O", 0.9469, 0.1145, 0.306], ["O", 0.0266, 0.676, 0.638], ["Mg", 0.5737, 0.3969, 0.4142], ["O", 0.4051, 0.3838, 0.513], ["O", 0.2403, 0.0658, 0.4735], ["Mg", 0.0602, 0.2292, 0.5965], ["Si", 0.0493, 0.6606, 0.3515], ["O", 0.9832, 0.6653, 0.7412], ["Mg", 0.7505, 0.6238, 0.5827], ["O", 0.1986, 0.8034, 0.4695], ["O", 0.7071, 0.5416, 0.6523], ["O", 0.3631, 0.7448, 0.3904], ["O", 0.5837, 0.9804, 0.4453], ["O", 0.0526, 0.2337, 0.4508], ["O", 0.8436, 0.0966, 0.5992], ["O", 0.527, 0.7005, 0.4933], ["Mg", 0.3602, 0.7284, 0.8069], ["Si", 0.0218, 0.5709, 0.5971], ["O", 0.6106, 0.3723, 0.7233], ["O", 0.6425, 0.1042, 0.2632], ["O", 0.2377, 0.9486, 0.7927], ["O", 0.1735, 0.5923, 0.5913], ["Mg", 0.8638, 0.4185, 0.4201], ["Mg", 0.8638, 0.2683, 0.655], ["Mg", 0.8221, 0.3948, 0.5394], ["O", 0.6874, 0.9106, 0.2917], ["Mg", 0.8804, 0.5651, 0.6858], ["O", 0.3717, 0.8306, 0.6273], ["O", 0.9674, 0.6884, 0.8342], ["Mg", 0.2362, 0.5418, 0.3926], ["O", 0.646, 0.0615, 0.3544], ["O", 0.8665, 0.8642, 0.334], ["Mg", 0.0738, 0.8896, 0.8285], ["O", 0.8854, 0.5892, 0.4519], ["O", 0.4516, 0.2218, 0.5642], ["Mg", 0.7626, 0.5932, 0.8503], ["Mg", 0.4215, 0.0013, 0.5874], ["O", 0.888, 0.2599, 0.2313], ["O", 0.667, 0.7415, 0.5822], ["Mg", 0.9275, 0.0336, 0.4593], ["O", 0.7532, 0.1782, 0.8694], ["Si", 0.7037, 0.0766, 0.5747], ["Mg", 0.6184, 0.7362, 0.7486], ["Si", 0.3487, 0.1989, 0.6107], ["Si", 0.0316, 0.9994, 0.725], ["O", 0.4419, 0.8824, 0.3049], ["Si", 0.3227, 0.6769, 0.6148], ["O", 0.4266, 0.6775, 0.748], ["O", 0.8966, 0.9854, 0.6941], ["O", 0.0791, 0.0371, 0.3864], ["O", 0.7219, 0.3701, 0.2663], ["Si", 0.8452, 0.9516, 0.2926], ["O", 0.3779, 0.3898, 0.3008], ["O", 0.0523, 0.555, 0.3908], ["Mg", 0.2747, 0.0873, 0.4011], ["Mg", 0.1756, 0.8271, 0.7323], ["Mg", 0.2089, 0.2018, 0.515], ["Mg", 0.7877, 0.3576, 0.8547], ["O", 0.3962, 0.9825, 0.5158], ["O", 0.2161, 0.1992, 0.5904], ["O", 0.6003, 0.0707, 0.6157], ["O", 0.1871, 0.3566, 0.3621], ["O", 0.1802, 0.6834, 0.7888], ["Mg", 0.1136, 0.8838, 0.629], ["O", 0.6481, 0.8589, 0.6852], ["Mg", 0.652, 0.0153, 0.8293], ["O", 0.306, 0.0462, 0.6262], ["O", 0.9656, 0.4092, 0.4842], ["Si", 0.9767, 0.882, 0.5437], ["O", 0.8547, 0.7472, 0.5155], ["Si", 0.3375, 0.8384, 0.3509], ["O", 0.8054, 0.491, 0.9012], ["O", 0.1937, 0.7395, 0.3242], ["O", 0.8489, 0.3139, 0.3197], ["Mg", 0.0267, 0.1848, 0.3761], ["Mg", 0.346, 0.5177, 0.5166], ["Si", 0.7058, 0.0796, 0.4086], ["O", 0.8856, 0.4033, 0.705], ["O", 0.9091, 0.4119, 0.6059], ["O", 0.6897, 0.8913, 0.8674], ["O", 0.6264, 0.9273, 0.5468], ["O", 0.5091, 0.5356, 0.7056], ["O", 0.8953, 0.9363, 0.2394], ["O", 0.9743, 0.9347, 0.8736], ["O", 0.9295, 0.579, 0.3119], ["O", 0.8797, 0.8296, 0.4301], ["Si", 0.3724, 0.5543, 0.7107], ["O", 0.1293, 0.1633, 0.7267], ["O", 0.9815, 0.2727, 0.7555], ["O", 0.7429, 0.1141, 0.6974], ["Si", 0.5233, 0.3461, 0.5235], ["O", 0.4474, 0.6692, 0.8525], ["O", 0.3432, 0.9602, 0.3835], ["Si", 0.6009, 0.9855, 0.3037], ["Si", 0.5659, 0.4404, 0.6803], ["O", 0.9421, 0.4563, 0.8016], ["O", 0.4411, 0.3236, 0.6487], ["O", 0.4233, 0.5344, 0.3845], ["O", 0.5553, 0.2881, 0.474], ["O", 0.4635, 0.9352, 0.8128], ["Si", 0.7987, 0.4303, 0.3196], ["Si", 0.8171, 0.6799, 0.4593], ["Si", 0.2408, 0.9399, 0.5003], ["O", 0.1337, 0.3367, 0.5352], ["O", 0.6709, 0.4556, 0.5451], ["O", 0.7364, 0.957, 0.7723], ["Mg", 0.5469, 0.6683, 0.4264], ["O", 0.4125, 0.6691, 0.5692], ["O", 0.6624, 0.5925, 0.4415], ["O", 0.0267, 0.7809, 0.3727], ["Si", 0.0995, 0.2858, 0.7168], ["O", 0.337, 0.5899, 0.6579], ["O", 0.3832, 0.2853, 0.3869], ["O", 0.2179, 0.5058, 0.4647], ["Mg", 0.595, 0.1394, 0.482], ["O", 0.0947, 0.9236, 0.6956], ["Si", 0.3935, 0.0008, 0.7792], ["Si", 0.5683, 0.765, 0.547], ["O", 0.7462, 0.2268, 0.4289], ["O", 0.4753, 0.1658, 0.7831], ["Si", 0.3422, 0.3869, 0.3586], ["Si", 0.0205, 0.6246, 0.7931], ["Si", 0.7707, 0.2555, 0.267], ["O", 0.8298, 0.049, 0.405], ["Si", 0.0821, 0.3658, 0.4832], ["Mg", 0.7927, 0.898, 0.6272], ["O", 0.6897, 0.7107, 0.8116], ["Si", 0.8868, 0.3427, 0.7568], ["H", 0.4458, 0.3676, 0.2918], ["H", 0.8561, 0.1933, 0.2057], ["H", 0.8368, 0.8658, 0.2174], ["H", 0.9622, 0.1809, 0.2808], ["H", 0.9517, 0.9198, 0.9074], ["H", 0.8907, 0.5484, 0.9166], ["H", 0.6005, 0.6006, 0.9252], ["H", 0.7717, 0.1537, 0.9007]]}, "definitions": "The barrier for holes is the channel's valence edge less the insulator's, and that for electrons is the insulator's conduction edge less the channel's. By our own rule, the glass's valence edge passes over one filled level for every 20 anions, which in oxides usually puts it 0.2 to 0.7 eV under the highest, and with nitrogen can put it further. Its conduction edge passes over up to as many empty levels that are spread over fewer than ten atoms.", "run_times": ["r²SCAN and HSE06 on the channel in our DFT code, 2 runs (3 to 12 atoms): 24 to 45 s each on 16 vCPUs (AMD EPYC, Intel Xeon).", "melt, quench and vibrations of the glass with PET-MAD, 6 runs (120 atoms): 3,242 to 4,259 s each on 4 vCPUs (AMD EPYC).", "r²SCAN relaxation of the glass in our DFT code, 6 runs (120 atoms): 161 to 710 s each on 16 vCPUs (Intel Xeon).", "levels of the glass in our DFT code, once with HSE06 and twice with dielectric-dependent PBE0, 6 runs (120 atoms): 285 to 844 s each on 16 vCPUs (AMD EPYC, Intel Xeon).", "melt and quench of the film with PET-MAD, 16 runs (157 atoms): 1,236 to 3,500 s each on 4 vCPUs (AMD EPYC, Intel Xeon).", "relaxation of the sheet on the film with PET-MAD and D3, 16 runs (193 atoms): 312 to 792 s each on 4 vCPUs (AMD EPYC, Intel Xeon).", "r²SCAN+rVV10 relaxation of the stack in our DFT code, 16 runs (193 atoms): 72 to 167 s each on 16 vCPUs (AMD EPYC, Intel Xeon)."]}